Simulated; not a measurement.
{"formula": "C10H10Na2O8S2", "space_group": "P2_1/c", "property": "orbital make-up of the electronic states", "method": {"name": "r²SCAN+rVV10, with Löwdin's projections of the states", "program": "our DFT code", "known_error": "In our tests on 61 crystals, our DFT code and VASP agreed within 0.05 eV on a centre and 1 point on a share nine times in ten, but another choice of orbitals often changes a share by 10 to 60% of itself, and typically moves a centre by 0.1 eV, or by 0.3 for an early metal's d and 0.7 for a metal's p."}, "notes": ["Our DFT code projects the states on free atoms' orbitals, made orthogonal by Löwdin's method, and our own script averages over energy, so counts and shares are approximate.", "A shell's centre is the mean energy of the middle 80% of its filled states, over all its element's atoms, and its marks are the means around their 10% and 90% points. Its count includes its share of the bonds, so a formally empty shell has one too.", "Energies are from the valence-band top, and states are counted down to −12 eV. A shell may have gaps between its marks, so its centre is a mean and needn't be a level. Weight in a distant band can pull a mark far out, and the centre too.", "The shares of the highest filled and the lowest empty state are means over any states that are degenerate with them. Those within 0.3 eV can differ, since a flatter band nearby can outweigh that state.", "The rest of the states lies in shells that aren't named, such as most elements' outer s, or in no orbital, as between the atoms. Most metals' empty p shells aren't projected on, so their neighbours' counts and shares take in part of that weight.", "The remaining notes are on the crystal's structure and ground state.", "The gap in r²SCAN+rVV10 is typically 20 to 30% too narrow, by our tests."], "caution": "Some of these results are doubtful; see the notes after them.", "values": {"filled_shells": {"H 1s": {"electrons_per_atom": 0.6, "centre_eV": -6.06, "lower_mark_eV": -9.4, "upper_mark_eV": -3.2}, "C 2p": {"electrons_per_atom": 2.9, "centre_eV": -4.62, "lower_mark_eV": -9.6, "upper_mark_eV": -0.9}, "O 2p": {"electrons_per_atom": 4.9, "centre_eV": -3.49, "lower_mark_eV": -7.2, "upper_mark_eV": -1.3}, "S 3p": {"electrons_per_atom": 1.5, "centre_eV": -6.95, "lower_mark_eV": -10.5, "upper_mark_eV": -4.7}}, "shares_within_0.3_eV_of_the_valence_band_top_percent": {"C 2p": 91, "O 2p": 9, "the rest": 1}, "shares_within_0.3_eV_of_the_conduction_band_bottom_percent": {"C 2p": 92, "O 2p": 3, "S 3p": 1, "the rest": 4}, "shares_of_the_highest_filled_state_percent": {"C 2p": 90, "O 2p": 9, "the rest": 1}, "shares_of_the_lowest_empty_state_percent": {"C 2p": 92, "O 2p": 3, "S 3p": 1, "the rest": 4}}, "structure": {"cell": {"a": 11.388, "b": 5.481, "c": 10.557, "beta": 97.23}, "sites": [["Na", "4e", 0.0874, 0.0976, 0.1599], ["H", "4e", 0.1227, 0.1456, 0.8806], ["H", "4e", 0.1336, 0.5798, 0.2943], ["H", "4e", 0.3156, 0.237, 0.8662], ["H", "4e", 0.3201, 0.5635, 0.6419], ["H", "4e", 0.4674, -0.0196, 0.7919], ["C", "4e", 0.3529, 0.6298, 0.0273], ["C", "4e", 0.3865, 0.6787, 0.6076], ["C", "4e", 0.4077, 0.2232, 0.3968], ["C", "4e", 0.4385, 0.0247, 0.4802], ["C", "4e", 0.4929, 0.1326, 0.8545], ["O", "4e", 0.0922, 0.0752, 0.7979], ["O", "4e", 0.1351, 0.7354, 0.5424], ["O", "4e", 0.1745, 0.1692, 0.5173], ["O", "4e", 0.1833, 0.6077, 0.8395], ["S", "4e", 0.1994, 0.5813, 0.9792]], "relaxed_in": "r²SCAN+rVV10", "starting_structure": "a measured one from the Crystallography Open Database"}, "ground_state": {"method": "r²SCAN+rVV10", "program": "our DFT code", "energy_above_hull_meV_per_atom": 147, "magnetic_order": "none"}, "notes_on_the_results": {"notes": ["What a shell has below the lowest energy that is counted, as in the 2s bands of N, O and F, is left out, so its count can be short. That limit may run through a band here, so the marks and centres of S 3p may depend on it.", "The remaining notes are on the crystal's structure and ground state.", "Its volume ends 5% smaller than in the measured structure from which it began."]}, "run_times": {"this_property": ["Our DFT code, r²SCAN+rVV10 single point with density of states (64 atoms, 45 k-points, 300-point k-mesh for the density of states): 2.0 min on 16 vCPUs (AMD EPYC)."]}}